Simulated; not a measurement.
{"formula": "La2YNi2", "space_group": "Cmmm", "property": "Bader charges", "method": {"name": "r²SCAN, with Bader's analysis of the density", "program": "our DFT code", "known_error": "In our tests on over 100 crystals, our DFT code's and VASP's mean charges of an element differed by 0.01 e in the median, and by about 0.3 e at most, in perchlorates, where our DFT code's match a calculation with all the electrons."}, "notes": ["A Bader charge is not an oxidation state: in a salt it's usually smaller, and in an alloy it also counts how the atoms share the space.", "Our own script averages the atoms' charges, and gives any maximum of the density on a bond between two like atoms of a non-metal or metalloid to those atoms.", "Electrons between the atoms, as in an electride, count as an atom's unless the density has a maximum there."], "structure": {"cell": {"a": 4.431, "b": 14.219, "c": 3.966}, "sites": [["La", "4i", 0, 0.1487, 0], ["Y", "2c", 0.5, 0, 0.5], ["Ni", "4j", 0, 0.2969, 0.5]], "relaxed_in": "r²SCAN", "starting_structure": "a calculated one from the Alexandria database"}, "values": {"mean_charges_e": {"La": 0.99, "Y": 0.35, "Ni": -1.17}, "mean_basin_volumes_Å3": {"La": 25.9, "Y": 30.9, "Ni": 21.2}}, "ground_state": {"method": "r²SCAN", "program": "our DFT code", "energy_above_hull_meV_per_atom": 78, "magnetic_order": "none"}, "run_times": {"this_property": ["Our DFT code, r²SCAN single point with Bader charges (5 atoms, 756 k-points): 24 s on 4 vCPUs (AMD EPYC)."]}}